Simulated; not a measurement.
{"film": "amorphous In–Y oxide (In:Y = 5:1)", "defect": "one added H", "series": "Added H atoms in amorphous In–Y oxide (In:Y = 5:1), from site to site", "method": "Plane-wave PAW DFT in our DFT code, at the one k-point (¼, ¼, ¼) and at the film's own fixed lattice. r²SCAN found the structures, with the middle of a smooth cutoff at 330 eV in the searches and then at 540 eV. HSE06, DD-PBE0 and HISS are single points at those structures, at 510 eV. DD-PBE0 has 1/ε∞ = 0.248 of exact exchange, by the film's calculated ε∞, and HISS is a double range-separated hybrid. An even number of electrons was relaxed without spin, and then tested for a lower magnetic state in r²SCAN, but in the hybrids only at saddles with a narrow gap. \"HSE06, relaxed\" is no single point, but has each structure converged again in HSE06. At each charge DFT relaxed starting structures about the site, and for a full shell that stayed there a learned potential proposed more. The lowest form at the site was taken, which needn't be the lowest in the cell. Where hops were searched, it then settled, step by step, into any lower minimum that it reaches with its electrons kept, either over less than 0.2 eV or, if that minimum is no hop away, by a way no higher than its lowest hop. Values are for the settled form unless they say otherwise. H was searched throughout one sphere, of radius 3.5 Å about an O, so its forms lie at different places. At +1 it's a hydroxyl. At −1 it was searched as H⁻ on metal, and separately as a hydroxyl beside two electrons that metals trap within 4.2 Å of the H, and a level takes the lower of those in each method unless it says otherwise. That second search mostly began by drawing two metals together as the O between them made way, or by making room for a lone pair on any Sn, Sb or Ge. It had no learned potential, hops or settling, so how fast its form arises is unknown, and charge 0 wasn't started from it. A formation energy has the Fermi level at the conduction edge, counts O from ½O₂ and H from ½H₂ at rest, and has Kumagai and Oba's correction for a charge's images. A level (q/q′) is the Fermi level at which those charges tie. Levels are counted from the same method's conduction edge in the perfect cell, with its atoms at rest, so a negative one is in the gap and a positive one in the band. That edge is at Γ, from a 2×2×2 mesh. Electrons that spread over more than a quarter of the atoms are the band's, and give no value. Atoms' shares and charges, lengths and harmonic wavenumbers are r²SCAN's. A free energy adds the ideal gas and three modes for each atom that comes or goes, and no other change in the film's vibrations or edges. To see whether the glass itself had relaxed, each full shell's form was undone, with any missing O put back in the best of up to 25 holes. A form one hop away wasn't, and may include such a gain. It's the end of one of the lowest few hops, and others may end lower. A metal counts as bonded to O and to H within 2.65 and 2.45 Å for In and 2.95 and 2.7 Å for Y. A bond to O is broken or made if it passes that by 0.15 Å on both sides. Coordinates are in Å from the O, the vacant site, the H or the middle of two H.", "film's_making": "The film is modelled by 6 cubic and periodic cells of 150 atoms, with no surface and no hydrogen of their own. They're fully oxidised (In at +3, Y at +3), so no cation dopes them, and they have no carriers. A learned potential cooled each from a melt, at 30 K/ps from 1,900 to 700 K, at no pressure. Its cations began mixed at random, and cells so small can't show whether they would separate. 2 more of this film's cells were dropped for beginning to crystallise. r²SCAN relaxed the cells to zero pressure, though a cube keeps a shear stress, mostly of 1 to 2 GPa, and aged them: it put a vacancy (neutral, and +2) or a proton at each O, or a hydride beside each metal atom, relaxed, undid that and relaxed again, and kept forms that were over 0.04 eV lower with no O–O or metal–metal bond. A wider search can still find lower ones. A sputtered or ALD film isn't made so, and its structure may differ.", "known_errors": "A random sample of defects was repeated, across some tens of amorphous oxides of In or Sn with various other cations. At the same structures, 34 r²SCAN levels differed in VASP by 0.03 eV, and 70 formation energies by 0.05 (root mean squares; 2 and 4% of the gap). From each method's conduction edge, 136 levels lay on average 0.53 eV higher in r²SCAN than in the RPA with G₀W₀'s edge, and 0.38 higher in HSE06 (20 and 14% of G₀W₀'s gap). DD-PBE0's and HISS's differed from the RPA's by 2 and 4% of it (root mean squares), though their gaps are 19 and 23% wider. None of those was a one-electron level, or that of a hydroxyl's own search. At 16 sites in ten oxides with other cations than In, Ga and Zn, about 50% more starts were added to r²SCAN's search for a hydroxyl at −1. Fourteen kept their energy within 0.05 eV. One came out 0.09 eV higher, and one 0.74 lower, which lowers its level by about a third of r²SCAN's gap. The following tests are of the same methods in amorphous In–Ga–Zn oxides. At 34 sites r²SCAN's search was repeated with twice the effort and another seed. Of their 60 forms, 49 kept their energy within 0.05 eV. Seven came out lower, by up to 0.4 eV (about 30% of r²SCAN's gap), and four higher, by up to 0.75. Forms in five compositions were relaxed again in cells eight times as large, in r²SCAN at the lower cutoff and with no new search. Some bare vacancies then gave their electrons to the band, and fell by 0.4 to 1.5 eV (30% of r²SCAN's gap or more), so the small cell can hold forms that a film wouldn't. They were all three neutral ones whose filled level lay within 0.3 eV of the conduction edge, three of 13 from there to 0.7, and seven of nine at +1 within 0.6, but none of 13 deeper forms. With electrons kept at the defect, 39 levels moved by 0.05 eV (root mean square; 4% of that gap), and 81 formation energies by 0.06, but 20 others, in which more than five atoms move over 0.5 Å, by 0.18 (15%). Those tests were made before the hydroxyl was searched at −1. With about twice the starts its energy stayed within 0.05 eV at 17 of 24 sites, fell at six, by up to 0.3 eV (about 25% of r²SCAN's gap), and rose at one, by 0.4. A site then also starts from the whole cell's other minima, which lowered about one in eight, by a median of 0.3 eV and up to 1.2. Others may be missed by as much. In cells eight times as large, 20 forms with two electrons trapped beside one H were relaxed again too. Five of the nine whose filled level lay over r²SCAN's conduction edge or within 0.3 eV of it gave them to the band, but none of 11 deeper ones. With their electrons kept, their levels moved by 0.05 eV (root mean square; 3% of r²SCAN's gap). With the hydroxyl, 13 r²SCAN levels differed in VASP by 0.02 eV (2% of the gap), and 11 lay on average 0.57 eV over the RPA's, HSE06's 0.36 over, DD-PBE0's 0.04 under and HISS's 0.06 over (19, 12, 1 and 2% of G₀W₀'s gap). The correction for images puts its whole charge at the H, which by a model of two point charges lowers its level by about 0.02 eV.", "lab_check": "Nothing that this method gives for defects in this film has been checked against measurements. Against six measured amorphous oxides with Sn or Mg, HSE06's gaps were on average 31% too narrow, and HISS's and DD-PBE0's 12 and 15% off (root mean squares). What follows is of the same method in oxides of In, Ga and Zn alone. We found no measured thermodynamic level or formation energy of this defect in an amorphous film, so those and their trends with composition are unchecked. r²SCAN and HSE06 make H a shallow donor in crystalline ZnO, In₂O₃ and β-Ga₂O₃, as H or muonium is observed to be, while DD-PBE0 and HISS put its (+1/−1) level 0.3 eV under β-Ga₂O₃'s conduction edge. In dense amorphous InGaZnO₄ each method makes the lowest H⁺ stabler than the lowest H⁻ up to the conduction edge, in all eight cells, and in HSE06 no neutral atom was stable at any of 58 sites, as measured carriers and muons imply. A hydroxyl beside two trapped electrons, which was searched after that check, is stabler than the cell's lowest H⁺ at the edge in one of them in DD-PBE0 and HISS, and in none in r²SCAN or HSE06. With no bar set, H⁻'s filled level there (at the 50 or so sites where it stood out from the valence band) was on average 27% shallower in HSE06 than a measured state that grows with H but may be OH's, and 3 to 6% deeper in HISS and DD-PBE0. Five of hydrogen's harmonic wavenumbers in crystalline ZnO and In₂O₃ were 5.3% from measured ones in r²SCAN (root mean square, with the stretches' anharmonicity taken out), which just misses our bar of 5%. HSE06's gap of amorphous InGaZnO₄ is 21% under measured ones, and DD-PBE0's and HISS's are 8 to 9% over.", "cell": {"atoms": "In50 Y10 O90", "side_Å": 12.63, "film's_density_g/cm³": 6.63}, "site": "cell 1, site 140, an O that was chosen at random, apart from its cell's others", "cell's_gap_eV": {"r²SCAN": 1.58, "HSE06": 2.46, "DD-PBE0": 3.14, "HISS": 3.31, "HSE06, relaxed": 2.53}, "calculated_static_permittivity_in_the_correction": 16.1, "charges": [{"charge": "+1", "starting_structures": "53, of which 11 went to another place or bonding", "hydrogen_is": "a hydroxyl", "hydrogen": [{"nearest_O_Å": 1.015, "next_O_Å": 1.55, "between_those_O_Å": 2.55, "nearest_O's_metals": "In at 2.19 Å (6 O), In at 2.22 Å (6 O), In at 2.24 Å (6 O)", "Bader_charge_e": 0.61}], "from_the_chosen_site_Å": 1.84, "film's_change": {"furthest_move": "O by 0.90 Å", "move_over_0.5_Å": "2 O and 1 In", "bonds_broken": "2 In–O and 1 Y–O", "bonds_made": "4 In–O"}, "atoms_within_3.5_Å_xyz": "H 0.00 0.00 0.00; O -0.54 -0.56 0.65; O 1.05 0.59 -0.97; In 2.42 -0.89 -0.02; In -0.87 -2.34 -0.67; In 0.31 -0.17 2.66; In -2.54 0.30 0.91; O -0.33 -1.10 -2.47; In -1.19 0.93 -2.37; In 1.72 2.28 0.05; O 1.13 -2.70 -0.33; O 1.18 1.84 2.07; O -2.40 1.65 -0.77; O 2.05 -1.16 1.99; O -2.75 -1.34 -0.70; O -1.38 1.10 2.64; O 0.08 3.50 0.12", "H's_wavenumbers_cm⁻¹": [2710, 1197, 1123], "formation_energy_eV": {"r²SCAN": -1.01, "HSE06": -1.01, "DD-PBE0": -0.7, "HISS": -0.79, "HSE06, relaxed": -0.97}, "of_which_the_images'_correction_in_r²SCAN_eV": 0.09, "to_add_for_a_free_energy_eV": {"for its H, against 0.05 bar of H₂": {"100 °C": 0.43}}}, {"charge": "0", "searched_without": "any start from the hydroxyl beside trapped electrons, which with one electron may be a form too, and the lowest", "starting_structures": "2, of which 2 gave electrons to the conduction band", "no_form": "r²SCAN found none here, and the hybrids weren't tried."}, {"charge": "−1", "searched_as": "H⁻ on metal", "starting_structures": "45, of which 9 went to another place or bonding and 9 gave electrons to the conduction band", "hydrogen_is": "H on metal", "hydrogen": [{"nearest_O_Å": 2.503, "its_metals": "In at 1.87 Å (5 O), In at 1.98 Å (5 O)", "Bader_charge_e": -0.45}], "from_the_chosen_site_Å": 2.7, "film's_change": {"furthest_move": "O by 1.00 Å", "move_over_0.5_Å": "2 O", "bonds_broken": "1 In–O", "bonds_made": "1 In–O"}, "atoms_within_3.5_Å_xyz": "H 0.00 0.00 0.00; In -1.13 -1.33 -0.68; In -0.93 1.63 -0.63; O 0.89 1.49 -1.80; O -1.77 1.12 1.42; In 2.02 -0.21 -1.56; O -0.89 -2.01 1.37; O 0.43 -1.53 -2.23; O -1.85 0.26 -2.02; O 2.37 -1.41 0.11; O 0.79 0.11 2.90; Y 1.38 -1.80 2.18; O 2.75 1.58 0.67; In -2.65 -0.85 1.97; O 0.07 3.49 0.17", "H's_wavenumbers_cm⁻¹": [1326, 1095, 853], "highest_filled_Kohn–Sham_level_with_over_8%_on_H,_where_near_or_over_the_valence_edge_eV": {"r²SCAN": -1.02, "HSE06": -1.77, "DD-PBE0": -2.45, "HISS": -2.52, "HSE06, relaxed": -1.82}, "formation_energy_eV": {"r²SCAN": 1.25, "HSE06": 1.14, "DD-PBE0": 0.83, "HISS": 0.81, "HSE06, relaxed": 1.09}, "of_which_the_images'_correction_in_r²SCAN_eV": 0.1, "to_add_for_a_free_energy_eV": {"for its H, against 0.05 bar of H₂": {"100 °C": 0.32}}}, {"charge": "−1", "searched_as": "a hydroxyl beside two trapped electrons", "starting_structures": "93, of which 8 went to another place or bonding, 41 gave electrons to the conduction band and 4 trapped their charge elsewhere in the film. The structure given was relaxed from a minimum of another search in this cell", "hydrogen_is": "a hydroxyl", "hydrogen": [{"nearest_O_Å": 0.976, "next_O_Å": 2.11, "between_those_O_Å": 2.99, "nearest_O's_metals": "In at 2.28 Å (6 O), In at 2.29 Å (5 O), Y at 2.65 Å (7 O)", "Bader_charge_e": 0.59}], "trapped_electrons": {"of_the_highest_filled_level": "In with 4 O has 22% (and gains 0.65 e), In with 4 O has 13% (and gains 0.40 e)", "closest_of_those_metals": "In–In at 2.83 Å, against 3.39 in the perfect film"}, "from_the_chosen_site_Å": 3.29, "film's_change": {"furthest_move": "O by 2.42 Å", "move_over_0.5_Å": "3 O and 1 In", "bonds_broken": "2 In–O", "bonds_made": "3 In–O"}, "atoms_within_3.5_Å_xyz": "H 0.00 0.00 0.00; O -0.73 0.64 -0.10; O 1.10 -1.30 1.24; In -0.80 -1.20 2.29; In -0.25 2.45 -1.40; In -2.41 0.08 -1.55; O 0.19 0.60 3.12; O -1.62 -2.60 0.93; Y -1.53 1.93 2.07; In 2.22 0.05 2.49; O 1.82 2.40 -1.45; O -2.21 -2.00 -1.66; O -2.57 -0.08 2.25; O 2.36 1.96 1.62", "H's_wavenumbers_cm⁻¹": [3541, 852, 818], "trapped_electrons'_Kohn–Sham_level_eV": {"r²SCAN": -0.37, "HSE06": -0.88, "DD-PBE0": -1.52, "HISS": -1.34, "HSE06, relaxed": -1.1}, "formation_energy_eV": {"r²SCAN": 0.41, "HSE06": 0.32, "DD-PBE0": 0.02, "HISS": 0.22, "HSE06, relaxed": 0.27}, "of_which_the_images'_correction_in_r²SCAN_eV": 0.01, "relaxed_at_+1,_in_r²SCAN_at_the_lower_cutoff": {"over_the_form_given_at_+1_eV": 0.99, "film's_furthest_atom_from_its_first_place_Å": 2.36}}], "level_(+1/−1)_from_the_conduction_edge_eV": {"r²SCAN": 0.71, "HSE06": 0.66, "DD-PBE0": 0.36, "HISS": 0.5, "HSE06, relaxed": 0.62}, "that_level_with_each_form_at_−1_eV": {"searched as H⁻ on metal": {"r²SCAN": 1.13, "HSE06": 1.07, "DD-PBE0": 0.76, "HISS": 0.8, "HSE06, relaxed": 1.03}, "searched as a hydroxyl beside two trapped electrons": {"r²SCAN": 0.71, "HSE06": 0.66, "DD-PBE0": 0.36, "HISS": 0.5, "HSE06, relaxed": 0.62}}, "stable_charge_at_the_conduction_edge,_before_any_hop": {"r²SCAN": "+1", "HSE06": "+1", "DD-PBE0": "+1", "HISS": "+1", "HSE06, relaxed": "+1"}, "those_methods_agree_on_it": true, "notes": ["At charge +1, the film doesn't go back once the defect is undone, but in r²SCAN stays 0.11 eV over where it began.", "In the second form at −1, the film doesn't go back once the defect is undone, but in r²SCAN stays 1.12 eV over where it began."], "note_on_the_runs": "A run of rough relaxations has up to four, with the time of all and the steps of the longest.", "run_times": ["rough r²SCAN relaxations of a search, in our DFT code, 57 runs (150 to 151 atoms): 58 to 2,577 s each on 4 vCPUs (AMD EPYC, AMD EPYC 9755, Intel Xeon).", "relaxations with a learned potential, and not DFT, 2 runs (151 atoms): 6 s each on one shared H100.", "r²SCAN relaxation and single point, in our DFT code, 7 runs (150 to 151 atoms): 215 to 663 s each on 8 vCPUs (AMD EPYC, AMD EPYC 9755, Intel Xeon).", "single points in HSE06, DD-PBE0, HISS, with the search for lower states, in our DFT code, 4 runs (150 to 151 atoms): 41 to 56 s each on one H100.", "HSE06 relaxation and single point, in our DFT code, 4 runs (150 to 151 atoms): 23 to 33 s each on one H100.", "r²SCAN force constants by finite differences, in our DFT code, 3 runs (151 atoms): 161 to 531 s each on 8 vCPUs (AMD EPYC, AMD EPYC 9755).", "the molecule H₂ in each method, in our DFT code (2 atoms): 56 s on one H200.", "single points in r²SCAN, HSE06, DD-PBE0, HISS, with the search for lower states, in our DFT code (150 atoms): 115 s on one H100.", "single points in HSE06, with the search for lower states, in our DFT code (150 atoms): 36 s on one H100."]}